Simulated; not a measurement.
{"formula": "K2Mg2SbAs", "space_group": "P4mm", "property": "orbital make-up of the electronic states", "method": {"name": "r²SCAN+rVV10, with Löwdin's projections of the states", "program": "our DFT code", "known_error": "In our tests on 61 crystals, our DFT code and VASP agreed within 0.05 eV on a centre and 1 point on a share nine times in ten, but another choice of orbitals often changes a share by 10 to 60% of itself, and typically moves a centre by 0.1 eV, or by 0.3 for an early metal's d and 0.7 for a metal's p."}, "notes": ["Our DFT code projects the states on free atoms' orbitals, made orthogonal by Löwdin's method, and our own script averages over energy, so counts and shares are approximate.", "A shell's centre is the mean energy of the middle 80% of its filled states, over all its element's atoms, and its marks are the means around their 10% and 90% points. Its count includes its share of the bonds, so a formally empty shell has one too.", "Energies are from the valence-band top, and states are counted down to −17 eV. A shell may have gaps between its marks, so its centre is a mean and needn't be a level. Weight in a distant band can pull a mark far out, and the centre too.", "The shares of the highest filled and the lowest empty state are means over any states that are degenerate with them. Those within 0.3 eV can differ, since a flatter band nearby can outweigh that state.", "These states are calculated without spin–orbit coupling, which would split Sb 5p.", "The remaining notes are on the crystal's structure and ground state.", "The gap in r²SCAN+rVV10 is typically 20 to 30% too narrow, by our tests.", "With spin–orbit coupling a gap in r²SCAN+rVV10 is usually too narrow, so it needn't be nearer the real one than the gap without."], "caution": "Some of these results are doubtful; see the notes after them.", "values": {"filled_shells": {"K 3p": {"electrons_per_atom": 6.0, "centre_eV": -14.53, "lower_mark_eV": -14.7, "upper_mark_eV": -14.4}, "Sb 5s": {"electrons_per_atom": 1.8, "centre_eV": -8.43, "lower_mark_eV": -8.6, "upper_mark_eV": -6.2}, "Sb 5p": {"electrons_per_atom": 4.9, "centre_eV": -1.41, "lower_mark_eV": -3.1, "upper_mark_eV": -0.3}, "As 4s": {"electrons_per_atom": 1.8, "centre_eV": -9.75, "lower_mark_eV": -10.0, "upper_mark_eV": -7.8}, "As 4p": {"electrons_per_atom": 4.9, "centre_eV": -1.57, "lower_mark_eV": -3.1, "upper_mark_eV": -0.5}}, "shares_within_0.3_eV_of_the_valence_band_top_percent": {"Sb 5p": 63, "As 4p": 31, "the rest": 5}, "shares_within_0.3_eV_of_the_conduction_band_bottom_percent": {"As 4s": 16, "Sb 5s": 6, "Sb 5p": 5, "As 4p": 3, "the rest": 70}, "shares_of_the_highest_filled_state_percent": {"Sb 5p": 65, "As 4p": 32, "the rest": 3}, "shares_of_the_lowest_empty_state_percent": {"As 4s": 19, "Sb 5s": 9, "Sb 5p": 3, "the rest": 68}}, "structure": {"cell": {"a": 4.663, "c": 7.961}, "sites": [["K", "1a", 0, 0, 0], ["K", "1b", 0.5, 0.5, 0.2871], ["Mg", "2c", 0.5, 0, 0.6594], ["Sb", "1a", 0, 0, 0.4486], ["As", "1b", 0.5, 0.5, 0.8415]], "relaxed_in": "r²SCAN+rVV10", "starting_structure": "a calculated one from the Open Quantum Materials Database"}, "ground_state": {"method": "r²SCAN+rVV10", "program": "our DFT code", "energy_above_hull_meV_per_atom": 15, "magnetic_order": "none"}, "notes_on_the_results": {"notes": ["The highest energy at which K 3p holds most of the states is −14.37 eV, and the next band begins 4.20 eV above that.", "The rest of the states lies in shells that aren't named, such as most elements' outer s, or in no orbital, as between the atoms. At the conduction-band bottom it is so large that the named shells are a poor description. Most metals' empty p shells aren't projected on, so their neighbours' counts and shares take in part of that weight."]}, "run_times": {"this_property": ["Our DFT code, r²SCAN+rVV10 single point with density of states (6 atoms, 144 k-points, 1,008-point k-mesh for the density of states): 16 s on 16 vCPUs (Intel Xeon)."]}}